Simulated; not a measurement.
{"material": "Sr(111) on LaAlO₃(11−20) (rhombohedral perovskite structure)", "family": "metal films on ceramics with which they would react", "design": {"metal": "Sr(111)", "substrate": "LaAlO3(11-20)"}, "interface": "Sr(111) on LaAlO₃(11−20) (rhombohedral perovskite structure)", "metal_structure": "fcc", "model": "A clean film on a clean face, at 0 K. It is strained to a common cell with at least six of its atoms to a layer, and never to a smaller one or a multiple of that, even where the two lattices match, so it usually meets the face at many different sites. The work of adhesion is the work to part them, or twice the metal's surface energy if that is less. The contact angle follows from it by the Young–Dupré equation.", "method": "r²SCAN+rVV10 with PAW at 450 eV, in the DFT code. The learned potential PET-MAD searched for the face's reconstruction and the film's placing, and DFT relaxed the lowest that it found, with the ceramic's lower half held and the film's outer layers rigid. There is no dipole correction. Each material's crystal and surface energy, and an insulator's band edges, were calculated once beforehand, and aren't among this design's timed runs.", "check_against_measurements": {"summary": "This method failed its check. On 45 pairs that would react, changes in the work of adhesion were 1.3 J/m² from those of liquid drops, mostly read at second hand, where 0.45 was allowed and predicting none gives 0.94. Under half of the large changes had the right sign. The drops' works were divided by 0.78, for temperature. A real drop lies on the products of its reaction, while this film lies on the unreacted crystal. The angle was not scored, and the height and any barrier are unchecked.", "properties": {}}, "warnings": ["A barrier below about 1 eV may be no barrier at all, since r²SCAN's Fermi level stops near its own conduction edge, which lies up to 0.8 eV below HSE06's."], "caution": "Some of these results are doubtful; see the notes after them.", "work_of_adhesion_J_per_m2": 0.86, "work_to_part_J_per_m2": 1.1, "work_to_part_before_sides_relax_J_per_m2": 1.89, "work_to_part_by_PET_MAD_J_per_m2": 0.98, "given_back_as_sides_relax_J_per_m2": {"film": 0.2, "ceramic": 0.58}, "contact_angle_degrees": 0, "metal_surface_energy_J_per_m2": 0.43, "ceramic_surface_energy_mean_of_both_faces_J_per_m2": 1.86, "first_layer_above_highest_ceramic_atom_angstrom": 1.78, "first_layer_to_nearest_ceramic_atom": {"Sr–O": {"least_angstrom": 2.32, "mean_angstrom": 2.44, "film_atoms": 8, "film_atoms_near_the_least": 8, "near_means_within_angstrom": 0.35}, "Sr–La": {"least_angstrom": 3.76, "mean_angstrom": 3.95, "film_atoms": 8, "film_atoms_near_the_least": 6, "near_means_within_angstrom": 0.35}, "Sr–Al": {"least_angstrom": 3.23, "mean_angstrom": 3.66, "film_atoms": 8, "film_atoms_near_the_least": 2, "near_means_within_angstrom": 0.35}}, "in_the_top_angstrom_of_a_cell_of_the_bare_face": "3 O and 2 La", "area_angstrom2": 121.3, "film_principal_strains": [0.0182, -0.0656], "angle_as_laid_between_film_shortest_in_plane_bond_and_face_shortest_repeat_degrees": 0.0, "k_mesh": [4, 2, 1], "electron_barrier_with_HSE06_edges_eV": 0.88, "ceramic_HSE06_gap_on_its_mesh_eV": 5.29, "barrier_range_over_the_middle_atoms_eV": 0.47, "barrier_definition": "The bulk's HSE06 conduction edge, lined up on the electrostatic potential at the slab's middle atoms, less the slab's r²SCAN+rVV10 Fermi level. The range is the span of those atoms' line-ups. That span is between single sites of a thin, relaxed slab, and isn't the mean's error. In 173 test designs the innermost atoms alone moved the mean by at most about 0.25 eV.", "bulk_HSE06_and_r2SCAN_edges_seconds_on_16_CPUs": 36, "crystals": ["LaAlO₃ is indexed in R-3c, with a = 5.353 Å, c = 13.077 Å, as DFT relaxed it. It started from the Crystallography Open Database's entry 1521190, which PET-MAD relaxed first."], "structure_relaxed_by_PET_MAD": {"cell_angstrom": [[-7.564, 0.0, 0.0], [0.041, -16.031, 0.0], [0.0, 0.0, 33.936]], "elements": ["O", "O", "O", "O", "O", "O", "O", "O", "O", "La", "La", "La", "La", "La", "La", "Al", "Al", "Al", "Al", "Al", "Al", "O", "O", "O", "O", "O", "O", "O", "O", "O", "O", "O", "O", "O", "O", "O", "O", "O", "O", "La", "La", "La", "La", "La", "La", "Al", "Al", "Al", "Al", "Al", "Al", "O", "O", "O", "O", "O", "O", "O", "O", "O", "O", "O", "O", "O", "O", "O", "O", "O", "O", "La", "La", "La", "La", "La", "La", "Al", "Al", "Al", "Al", "Al", "Al", "O", "O", "O", "O", "O", "O", "O", "O", "O", "O", "O", "O", "O", "O", "O", "O", "O", "O", "La", "La", "La", "La", "La", "La", "Al", "Al", "Al", "Al", "Al", "Al", "O", "O", "O", "O", "O", "O", "O", "O", "O", "Sr", "Sr", "Sr", "Sr", "Sr", "Sr", "Sr", "Sr", "Sr", "Sr", "Sr", "Sr", "Sr", "Sr", "Sr", "Sr", "Sr", "Sr", "Sr", "Sr", "Sr", "Sr", "Sr", "Sr", "Sr", "Sr", "Sr", "Sr", "Sr", "Sr", "Sr", "Sr"], "positions_angstrom": [[-3.779, -9.016, 5.5], [-3.793, -3.673, 5.5], [-3.766, -14.36, 5.5], [-7.526, -7.019, 5.5], [-7.539, -1.675, 5.5], [-7.512, -12.362, 5.5], [-1.878, -5.346, 6.412], [-1.891, -0.002, 6.412], [-1.864, -10.689, 6.412], [-1.871, -8.017, 6.418], [-1.884, -2.674, 6.418], [-1.857, -13.361, 6.418], [-5.652, -8.018, 6.457], [-5.666, -2.674, 6.457], [-5.639, -13.361, 6.457], [0.009, -10.907, 6.594], [-0.005, -5.563, 6.594], [-0.018, -0.22, 6.594], [-3.737, -10.471, 6.594], [-3.751, -5.128, 6.594], [-3.724, -15.815, 6.594], [-5.646, -10.688, 6.539], [-5.66, -5.345, 6.539], [-5.673, -0.001, 6.539], [-3.713, -6.776, 7.615], [-3.727, -1.433, 7.615], [-3.7, -12.12, 7.615], [-0.029, -9.258, 7.616], [-0.043, -3.914, 7.616], [-0.016, -14.601, 7.616], [-0.05, -6.543, 8.091], [-0.064, -1.2, 8.091], [-0.037, -11.887, 8.091], [-3.692, -9.49, 8.091], [-3.705, -4.147, 8.091], [-3.678, -14.834, 8.091], [-5.653, -8.016, 9.063], [-5.666, -2.672, 9.063], [-5.639, -13.36, 9.063], [-5.646, -10.688, 9.209], [-5.66, -5.345, 9.209], [-5.673, -0.001, 9.209], [-1.864, -10.688, 9.22], [-1.877, -5.345, 9.22], [-1.891, -0.001, 9.22], [-3.774, -8.01, 9.187], [-3.788, -2.667, 9.187], [-3.761, -13.354, 9.187], [-7.531, -8.022, 9.187], [-7.544, -2.679, 9.187], [-7.517, -13.366, 9.187], [-1.871, -8.016, 9.292], [-1.884, -2.672, 9.292], [-1.857, -13.359, 9.292], [-7.434, -9.426, 10.464], [-7.448, -4.082, 10.464], [-7.42, -14.769, 10.464], [-3.871, -6.605, 10.464], [-3.884, -1.261, 10.464], [-3.857, -11.948, 10.464], [-7.441, -6.754, 10.614], [-7.454, -1.411, 10.614], [-7.427, -12.098, 10.614], [-3.864, -9.277, 10.614], [-3.878, -3.933, 10.614], [-3.85, -14.62, 10.614], [-1.876, -5.348, 11.804], [-1.89, 0.031, 11.822], [-1.867, -10.718, 11.823], [-1.9, -7.993, 11.822], [-1.845, -2.691, 11.83], [-1.859, -13.36, 11.829], [-5.634, -7.99, 11.82], [-5.693, -2.692, 11.828], [-5.64, -13.36, 11.837], [-7.522, -10.684, 11.855], [-7.533, -5.344, 11.866], [-7.549, -0.01, 11.885], [-3.77, -10.68, 11.886], [-3.784, -5.34, 11.862], [-3.756, -16.037, 11.855], [-5.645, -10.713, 12.022], [-5.659, -5.348, 11.983], [-5.673, 0.02, 12.022], [-3.709, -6.792, 13.045], [-3.71, -1.42, 13.031], [-3.696, -12.093, 13.151], [-0.041, -9.275, 13.035], [-0.045, -3.905, 13.06], [-0.019, -14.631, 13.154], [-3.711, -9.452, 13.423], [-3.732, -4.131, 13.392], [-3.707, -14.788, 13.481], [-0.017, -6.571, 13.39], [-0.044, -1.249, 13.395], [-0.013, -11.938, 13.476], [-5.668, -7.976, 14.456], [-5.639, -2.727, 14.447], [-5.641, -13.361, 14.654], [-5.654, -10.597, 14.558], [-5.658, -5.339, 14.51], [-5.674, -0.099, 14.558], [-1.845, -10.6, 14.575], [-1.87, -5.338, 14.518], [-1.895, -0.099, 14.568], [-3.747, -7.879, 14.573], [-3.765, -2.563, 14.41], [-3.738, -13.232, 14.54], [0.014, -8.129, 14.413], [-0.003, -2.791, 14.616], [0.02, -13.492, 14.544], [-1.844, -7.966, 14.563], [-1.911, -2.735, 14.562], [-1.859, -13.369, 14.748], [-7.512, -9.494, 15.632], [-7.53, -4.362, 15.643], [-7.506, -14.67, 16.024], [-3.782, -6.348, 15.641], [-3.806, -1.196, 15.631], [-3.774, -12.06, 16.026], [-11.313, -1.667, 17.925], [-7.511, -0.383, 17.875], [-11.309, -6.381, 17.974], [-7.525, -4.29, 17.972], [-11.295, -10.325, 17.906], [-7.542, -9.052, 17.932], [-13.219, -13.312, 17.216], [-9.436, -13.413, 17.246], [-6.035, -2.326, 21.464], [-9.742, -0.213, 21.416], [-6.086, -6.382, 21.414], [-9.87, -4.256, 21.414], [-5.933, -10.419, 21.436], [-9.81, -8.307, 21.471], [-5.872, -14.381, 21.377], [-9.655, -12.277, 21.382], [-8.276, -2.305, 24.934], [-4.499, -0.301, 24.934], [-8.266, -6.313, 24.934], [-4.489, -4.309, 24.934], [-8.256, -10.32, 24.934], [-4.479, -8.316, 24.934], [-8.245, -14.328, 24.934], [-4.469, -12.324, 24.934], [-10.797, -2.305, 28.436], [-7.02, -0.301, 28.436], [-10.787, -6.313, 28.436], [-7.01, -4.309, 28.436], [-10.777, -10.32, 28.436], [-7.0, -8.317, 28.436], [-10.767, -14.328, 28.436], [-6.99, -12.324, 28.436]]}, "structure_relaxed_by_DFT": {"cell_angstrom": [[-7.564, 0.0, 0.0], [0.041, -16.031, 0.0], [0.0, 0.0, 33.936]], "elements": ["O", "O", "O", "O", "O", "O", "O", "O", "O", "La", "La", "La", "La", "La", "La", "Al", "Al", "Al", "Al", "Al", "Al", "O", "O", "O", "O", "O", "O", "O", "O", "O", "O", "O", "O", "O", "O", "O", "O", "O", "O", "La", "La", "La", "La", "La", "La", "Al", "Al", "Al", "Al", "Al", "Al", "O", "O", "O", "O", "O", "O", "O", "O", "O", "O", "O", "O", "O", "O", "O", "O", "O", "O", "La", "La", "La", "La", "La", "La", "Al", "Al", "Al", "Al", "Al", "Al", "O", "O", "O", "O", "O", "O", "O", "O", "O", "O", "O", "O", "O", "O", "O", "O", "O", "O", "La", "La", "La", "La", "La", "La", "Al", "Al", "Al", "Al", "Al", "Al", "O", "O", "O", "O", "O", "O", "O", "O", "O", "Sr", "Sr", "Sr", "Sr", "Sr", "Sr", "Sr", "Sr", "Sr", "Sr", "Sr", "Sr", "Sr", "Sr", "Sr", "Sr", "Sr", "Sr", "Sr", "Sr", "Sr", "Sr", "Sr", "Sr", "Sr", "Sr", "Sr", "Sr", "Sr", "Sr", "Sr", "Sr"], "positions_angstrom": [[-3.779, -9.016, 5.5], [-3.793, -3.673, 5.5], [-3.766, -14.36, 5.5], [-7.526, -7.019, 5.5], [-7.539, -1.675, 5.5], [-7.512, -12.362, 5.5], [-1.878, -5.346, 6.412], [-1.891, -0.002, 6.412], [-1.864, -10.689, 6.412], [-1.871, -8.017, 6.418], [-1.884, -2.674, 6.418], [-1.857, -13.361, 6.418], [-5.652, -8.018, 6.457], [-5.666, -2.674, 6.457], [-5.639, -13.361, 6.457], [0.009, -10.907, 6.594], [-0.005, -5.563, 6.594], [-0.018, -0.22, 6.594], [-3.737, -10.471, 6.594], [-3.751, -5.128, 6.594], [-3.724, -15.815, 6.594], [-5.646, -10.688, 6.539], [-5.66, -5.345, 6.539], [-5.673, -0.001, 6.539], [-3.713, -6.776, 7.615], [-3.727, -1.433, 7.615], [-3.7, -12.12, 7.615], [-0.029, -9.258, 7.616], [-0.043, -3.914, 7.616], [-0.016, -14.601, 7.616], [-0.05, -6.543, 8.091], [-0.064, -1.2, 8.091], [-0.037, -11.887, 8.091], [-3.692, -9.49, 8.091], [-3.705, -4.147, 8.091], [-3.678, -14.834, 8.091], [-5.653, -8.016, 9.063], [-5.666, -2.672, 9.063], [-5.639, -13.36, 9.063], [-5.646, -10.688, 9.209], [-5.66, -5.345, 9.209], [-5.673, -0.001, 9.209], [-1.864, -10.688, 9.22], [-1.877, -5.345, 9.22], [-1.891, -0.001, 9.22], [-3.774, -8.01, 9.187], [-3.788, -2.667, 9.187], [-3.761, -13.354, 9.187], [-7.531, -8.022, 9.187], [-7.544, -2.679, 9.187], [-7.517, -13.366, 9.187], [-1.871, -8.016, 9.292], [-1.884, -2.672, 9.292], [-1.857, -13.359, 9.292], [-7.434, -9.426, 10.464], [-7.448, -4.082, 10.464], [-7.42, -14.769, 10.464], [-3.871, -6.605, 10.464], [-3.884, -1.261, 10.464], [-3.857, -11.948, 10.464], [-7.441, -6.754, 10.614], [-7.454, -1.411, 10.614], [-7.427, -12.098, 10.614], [-3.864, -9.277, 10.614], [-3.878, -3.933, 10.614], [-3.85, -14.62, 10.614], [-1.877, -5.344, 11.772], [-1.885, 0.024, 11.777], [-1.869, -10.711, 11.775], [-1.903, -8.013, 11.872], [-1.852, -2.676, 11.87], [-1.856, -13.359, 11.892], [-5.634, -8.008, 11.862], [-5.683, -2.679, 11.862], [-5.639, -13.359, 11.897], [-7.526, -10.701, 11.878], [-7.535, -5.343, 11.871], [-7.552, -0.005, 11.896], [-3.765, -10.681, 11.897], [-3.782, -5.345, 11.871], [-3.752, -16.016, 11.878], [-5.642, -10.709, 12.016], [-5.659, -5.343, 11.968], [-5.676, 0.021, 12.015], [-3.71, -6.799, 13.042], [-3.707, -1.431, 13.019], [-3.682, -12.107, 13.137], [-0.046, -9.258, 13.021], [-0.045, -3.888, 13.043], [-0.03, -14.61, 13.137], [-3.694, -9.445, 13.359], [-3.726, -4.133, 13.37], [-3.678, -14.786, 13.396], [-0.024, -6.554, 13.37], [-0.057, -1.243, 13.36], [-0.039, -11.934, 13.395], [-5.679, -7.947, 14.403], [-5.638, -2.744, 14.402], [-5.637, -13.36, 14.569], [-5.639, -10.592, 14.586], [-5.658, -5.345, 14.499], [-5.679, -0.091, 14.588], [-1.86, -10.598, 14.616], [-1.876, -5.344, 14.516], [-1.889, -0.096, 14.61], [-3.748, -7.897, 14.603], [-3.764, -2.57, 14.409], [-3.734, -13.261, 14.542], [0.01, -8.117, 14.409], [-0.002, -2.792, 14.605], [0.018, -13.455, 14.546], [-1.839, -7.938, 14.517], [-1.914, -2.747, 14.523], [-1.86, -13.365, 14.704], [-7.51, -9.444, 15.632], [-7.531, -4.36, 15.632], [-7.495, -14.738, 15.962], [-3.785, -6.326, 15.629], [-3.809, -1.24, 15.628], [-3.781, -11.99, 15.966], [-11.318, -1.696, 17.905], [-7.513, -0.366, 17.948], [-11.332, -6.454, 17.944], [-7.538, -4.258, 17.949], [-11.321, -10.34, 17.959], [-7.54, -8.992, 17.911], [-13.218, -13.329, 17.159], [-9.431, -13.399, 17.206], [-6.034, -2.35, 21.461], [-9.708, -0.22, 21.404], [-6.096, -6.407, 21.367], [-9.886, -4.235, 21.358], [-5.9, -10.408, 21.434], [-9.8, -8.289, 21.462], [-5.793, -14.358, 21.249], [-9.579, -12.297, 21.271], [-8.298, -2.302, 24.89], [-4.521, -0.299, 24.89], [-8.288, -6.31, 24.89], [-4.511, -4.306, 24.89], [-8.278, -10.318, 24.89], [-4.501, -8.314, 24.89], [-8.267, -14.326, 24.89], [-4.49, -12.322, 24.89], [-10.819, -2.303, 28.392], [-7.042, -0.299, 28.392], [-10.809, -6.31, 28.392], [-7.032, -4.306, 28.392], [-10.799, -10.318, 28.392], [-7.022, -8.314, 28.392], [-10.788, -14.326, 28.392], [-7.012, -12.322, 28.392]]}, "work_of_adhesion_is_capped": "The calculated work to part is larger than the metal's own work of cohesion, so the work of adhesion is the latter. The work to part is the interface's, and a margin of under about 0.1 J/m² doesn't settle which would break first.", "notes_on_the_results": {"warnings": ["The first layer's atoms have moved sideways against one another by 1.0 Å in rms, so that layer has turned or rearranged under the rest of the film, and the results are for that structure. In PET-MAD this placing takes 0.98 J/m² to part, against a median of 0.91 for all 16.", "The ceramic's top, from which the height is taken, is at its highest O, and 0.39 Å above the bare face's. Of the atoms in its outer 1 Å, 2 of 9 O have risen by 0.39 Å, 2 of 2 Al have risen by 0.12 Å, 2 of 9 O have sunk by 0.14 to 0.15 Å and 2 of 6 La have sunk by 0.12 to 0.14 Å. The rest have kept their heights within 0.1 Å.", "By PET-MAD's energies of known phases, these two would react, by 0.11 eV an atom. This is their contact before any new phase has grown."]}, "run_times": ["search of a film's placings with PET-MAD (152 atoms): 321 s on 16 vCPUs (AMD EPYC).", "r²SCAN+rVV10 relaxation of a slab, 5 runs (32 to 152 atoms): 91 to 1,601 s each on 16 vCPUs (Intel Xeon).", "r²SCAN+rVV10 levels of a slab (152 atoms): 309 s on 16 vCPUs (Intel Xeon)."]}